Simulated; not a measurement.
{"formula": "NiCo3As3S5", "space_group": "R3", "property": "Bader charges", "method": {"name": "r²SCAN, with Bader's analysis of the density", "program": "our DFT code", "known_error": "In our tests on over 100 crystals, our DFT code's and VASP's mean charges of an element differed by 0.01 e in the median, and by about 0.3 e at most, in perchlorates, where our DFT code's match a calculation with all the electrons."}, "notes": ["Sites are numbered by element in the order of the structure's list, and are given only where an element's atoms differ by 0.05 e or more.", "A Bader charge is not an oxidation state: in a salt it's usually smaller, and in an alloy it also counts how the atoms share the space.", "Our own script averages the atoms' charges, and gives any maximum of the density on a bond between two like atoms of a non-metal or metalloid to those atoms.", "Electrons between the atoms, as in an electride, count as an atom's unless the density has a maximum there.", "The remaining notes are on the crystal's structure and ground state.", "r²SCAN can give a metal moments that are too large, or that the real one lacks, and can choose the wrong order."], "caution": "The crystal's structure or ground state is in some doubt; see the notes after the results.", "structure": {"cell": {"a": 7.913, "c": 9.656}, "sites": [["Ni", "3a", 0, 0, 0], ["Co", "9b", 0.0002, 0.5059, 0.9922], ["As", "9b", 0.0077, 0.2554, 0.8657], ["S", "3a", 0, 0, 0.3794], ["S", "3a", 0, 0, 0.6049], ["S", "9b", 0.0875, 0.6779, 0.7895]], "relaxed_in": "r²SCAN", "starting_structure": "a calculated one, made by putting other elements into a structure from the Materials Project or the Crystallography Open Database and relaxing it with the learned potential PET-OMat"}, "values": {"mean_charges_e": {"Ni": 0.39, "Co": 0.54, "As": 0.21, "S": -0.53}, "charges_of_unlike_sites_e": {"S1": -0.34, "S2": -0.39, "S3": -0.64}, "mean_basin_volumes_Å3": {"Ni": 10.6, "Co": 10.2, "As": 16.5, "S": 16.8}}, "ground_state": {"method": "r²SCAN", "program": "our DFT code", "energy_above_hull_meV_per_atom": 52, "magnetic_order": "ferromagnetic"}, "notes_on_the_results": {"notes": ["The remaining notes are on the crystal's structure and ground state.", "The Ni ions lie on a symmetry axis and, by a rough count from the net moment, may have their d level partly filled, and no run started from a Jahn–Teller distortion that alternates from ion to ion. So r²SCAN could have missed a gap that needs such a distortion, or an order of the orbitals or charges."]}, "run_times": {"this_property": ["Our DFT code, r²SCAN single point with Bader charges (12 atoms, 500 k-points, spin-polarised): 60 s on 16 vCPUs (AMD EPYC)."]}}